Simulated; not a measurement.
{"formula": "KFeSe2", "space_group": "C2/c", "property": "electric field gradients and quadrupole couplings", "method": {"name": "r²SCAN+rVV10", "program": "dft", "known_error": "In our tests on 74 crystals, none a known magnet or with a U, 83 quadrupole couplings lay typically 10% from the measured ones, but small ones can be far off, and in four salts with nearly degenerate d orbitals Fe's Mössbauer splittings were mostly 1.6 to 3 times too large."}, "notes": ["The gradients are for atoms at rest. Vzz is the tensor's principal value of largest size. A coupling is the size of eQVzz/h, for the isotope's tabulated quadrupole moment Q (Stone, IAEA, INDC(NDS)-0833, 2021).", "The gradients are those of the magnetic state, whose order, uneven filling of the orbitals or slight distortion can give a site a gradient or an asymmetry that the structure's symmetry forbids. Where it makes a site's atoms differ, the largest is given. An NQR line leaves out the hyperfine field of that order, which would split it.", "The remaining notes are on the crystal's structure and ground state.", "Without a U, the gap in r²SCAN+rVV10 of a compound with moments on an open d shell can be several times too narrow.", "r²SCAN+rVV10 can choose the wrong magnetic order, or give one to a crystal that really has none."], "structure": {"cell": {"a": 7.244, "b": 11.594, "c": 5.636, "beta": 113.94}, "sites": [["K", "4e", 0, 0.1382, 0.25], ["Fe", "4e", 0, 0.5037, 0.25], ["Se", "8f", 0.2027, 0.3855, 0.1116]], "relaxed_in": "r²SCAN+rVV10", "starting_structure": "a calculated one from the Materials Project"}, "values": {"sites": {"K": {"Vzz_1e21_V_per_m2": 0.61, "asymmetry": 0.08, "Vzz_axis": "at 47° to its shortest bond (to Se)", "isotope": "39K", "quadrupole_coupling_size_MHz": 0.891, "highest_NQR_line_MHz": 0.446}, "Fe": {"Vzz_1e21_V_per_m2": -1.67, "asymmetry": 0.43}, "Se": {"Vzz_1e21_V_per_m2": -10.8, "asymmetry": 0.46}}}, "ground_state": {"method": "r²SCAN+rVV10", "program": "dft", "energy_above_hull_meV_per_atom": 0, "magnetic_order": "antiferromagnetic"}, "run_times": {"this_property": ["r²SCAN+rVV10 single point with electric field gradients (8 atoms, 200 k-points, spin-polarised): 44 s on 16 vCPUs (AMD EPYC)."]}}